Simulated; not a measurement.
{"formula": "Cs2CdSnI6", "space_group": "Fm-3m", "property": "band gap", "method": {"name": "HSE06, without phonons or spin–orbit coupling, but for the values that name the coupling", "program": "dft", "known_error": "In our tests on 31 oxides and halides of Zn, Cd, Ga, In, Ge, Sn or Sb, HSE06's gap was nearly always narrower than the measured one, by 0.55 eV on average."}, "notes": ["HSE06's band edges were sought on its k-mesh, at points where the ground state's bands lie at or near their edges, and where its own levels pointed to a narrower gap. So a place that symmetry doesn't fix is usually taken from those bands, and is only rough.", "The change that spin–orbit coupling makes to the gap is from HSE06 made self-consistent with it.", "Coordinates of k are in the reciprocal axes of the conventional cell."], "structure": {"cell": {"a": 12.074}, "sites": [["Cs", "8c", 0.25, 0.25, 0.25], ["Cd", "4a", 0, 0, 0], ["Sn", "4b", 0.5, 0.5, 0.5], ["I", "24e", 0.245, 0, 0]], "relaxed_in": "r²SCAN+rVV10", "starting_structure": "a calculated one from the Alexandria database"}, "values": {"band_gap_eV": 1.07, "gap_type": "indirect", "valence_top_at": "X", "conduction_bottom_at": "L", "least_direct_gap_eV": 1.98, "least_direct_gap_at": "near k = (0.6, 0.48, 0.41)", "band_gap_with_spin_orbit_eV": 0.99, "least_direct_gap_with_spin_orbit_eV": 1.83}, "ground_state": {"method": "r²SCAN+rVV10", "program": "dft", "energy_above_hull_meV_per_atom": 31, "band_gap_eV": 0.77, "band_gap_with_spin_orbit_eV": 0.71, "magnetic_order": "none"}, "run_times": {"this_property": ["HSE06 single point with band energies, 2 runs (10 atoms, bands at 1 k-point): 17 s (2×2×2 k-mesh) and 33 s (4×4×4 k-mesh) on 16 vCPUs (Intel Xeon).", "HSE06+SOC single point with band energies (10 atoms, 2×2×2 k-mesh, bands at 1 k-point): 42 s on 32 vCPUs (Intel Xeon).", "Together these used 36 vCPU-minutes."]}}